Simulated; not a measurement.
{"formula": "MnV2Te4", "space_group": "Fd-3m", "property": "relaxed structure and formation energy", "method": {"name": "r²SCAN+rVV10", "program": "dft"}, "notes": ["A learned potential took the relaxation's first steps, and DFT finished it. No distortion of lower symmetry was looked for, except any that an order of spins or orbitals brings, so the crystal may be unstable against one.", "The values with spin–orbit coupling rest on a further run, with no atom moved and the spins started along c. All the others leave it out.", "The hull is built from a list of measured and predicted phases of these elements, in the same method. Most of those were relaxed by a learned potential and then loosely by DFT, which in a few left the potential's cell as it was.", "In our tests the cohesive energies of 22 transition metals missed by 0.4 eV per atom on average, and a compound carries its elements' errors in proportion.", "The states at the Fermi level are averaged over about 0.1 eV.", "The formation energy is relative to antiferromagnetic δ-Mn (lower in r²SCAN+rVV10 than its usual form), bcc V and trigonal Te.", "r²SCAN+rVV10 can give a metal moments that are too large, or that the real one lacks, and can choose the wrong order."], "caution": "Some of these results are doubtful; see the notes after them.", "values": {"formation_energy_eV_per_atom": -0.511, "energy_above_hull_meV_per_atom": 66, "cohesive_energy_eV_per_atom": 3.85, "band_gap_eV": 0.0, "states_at_fermi_level_per_eV_per_atom": 0.89, "unenhanced_sommerfeld_coefficient_mJ_per_K2_per_mol_of_atoms": 2.11, "density_g_per_cm3": 5.88, "volume_Å3_per_atom": 26.93, "magnetic_order": "ferromagnetic", "kind_of_order_is_decided_in_this_method": true, "net_moment_μB_per_formula_unit": 9.0, "formation_energy_with_spin_orbit_eV_per_atom": -0.506, "band_gap_with_spin_orbit_eV": 0.0, "states_at_fermi_level_with_spin_orbit_per_eV_per_atom": 0.87, "dimensions_of_bonding": 3, "is_polar": false, "nearest_neighbours_Å": {"Mn–Te": 2.64, "V–Te": 2.78}, "neighbours": {"Mn": "4 Te at 2.64 Å [MnTe₄ tetrahedron]", "V": "6 Te at 2.78 Å [VTe₆ octahedron, angles 86 to 94°]", "Te": "1 Mn at 2.64 Å and 3 V at 2.78 Å"}, "lowest_mixture_of_other_formulas": [{"formula": "VTe2", "space_group": "Pa-3", "share_of_atoms": 0.429, "formation_energy_eV_per_atom": -0.547, "structure_is_by_analogy": true}, {"formula": "MnTe", "space_group": "P4/nmm", "share_of_atoms": 0.286, "formation_energy_eV_per_atom": -0.568, "structure_is_from": "our own calculations"}, {"formula": "VTe", "space_group": "P6_3/mmc", "share_of_atoms": 0.286, "formation_energy_eV_per_atom": -0.633, "structure_is_from": "the Materials Project"}], "energy_above_that_mixture_meV_per_atom": 66}, "structure": {"origin_choice": 2, "cell": {"a": 11.468}, "sites": [["Mn", "8a", 0.125, 0.125, 0.125], ["V", "16d", 0.5, 0.5, 0.5], ["Te", "32e", 0.2582, 0.2582, 0.2582]], "relaxed_in": "r²SCAN+rVV10", "before_relaxation": {"source": "a calculated one from the Open Quantum Materials Database", "space_group": "Fd-3m", "origin_choice": 2, "cell": {"a": 11.47}, "sites": [["Mn", "8a", 0.125, 0.125, 0.125], ["V", "16d", 0.5, 0.5, 0.5], ["Te", "32e", 0.2581, 0.2581, 0.2581]]}}, "notes_on_the_results": {"notes": ["Through its 4 Te, Mn shares corners with 12 V. Through its 6 Te, V shares edges with 6 V, and corners with 6 Mn.", "Another structure of this formula, one built by analogy in space group C2/m, lies 63 meV per atom below the crystal. That structure has a formation energy of −0.574 eV per atom and 24.8 Å³ per atom, and is listed with 7 atoms in its primitive cell. On its own mesh of k-points, that structure's gap is zero in r²SCAN+rVV10 (a full calculation may find another magnetic order, and a gap that differs by about 1 eV).", "The MnTe in the mixture lies 12 meV per atom below its usual form, which is in space group P6_3/mmc (COD 1537607).", "The Mn and V ions lie on a symmetry axis and, by a rough count from the net moment, may have their d level partly filled. Uniform strains that split it led to no clearly lower state, but no run started from a Jahn–Teller distortion that alternates from ion to ion. So r²SCAN+rVV10 could have missed a gap that needs such a distortion, or an order of the orbitals or charges."], "on_the_method": {"known_error": "On compounds with a large volume per atom in our tests, it missed measured formation enthalpies by 0.06 eV per atom and volumes by 1.7% on average. Its competing phases and elements may have used any of our builds. Put on one zero, their energies agreed within 0.13 meV per atom in nine of ten, but about one magnetic run in fifty ended in another state."}}, "run_times": {"relaxation_and_ground_state": ["The learned potential PET-OMat, first guess at the structure, which DFT may not use (14 atoms): 6 s on 4 vCPUs (Intel Xeon).", "r²SCAN+rVV10 single point, 9 runs (14 atoms, spin-polarised): from 8 s (5×5×5 k-mesh, light settings) to 16 s (4×4×4 k-mesh, light settings) on 4 vCPUs (AMD EPYC), summing to 95 s.", "r²SCAN+rVV10 single point, 8 runs (spin-polarised): from 10 s (14 atoms, 4×4×4 k-mesh, light settings) to 79 s (28 atoms, 64 k-points, light settings) on 16 vCPUs, summing to 4.5 min.", "r²SCAN+rVV10 relaxation (14 atoms, 5×5×5 k-mesh, spin-polarised, 5 steps): 8 s on 16 vCPUs (AMD EPYC).", "r²SCAN+rVV10 single point (14 atoms, 5×5×5 k-mesh, spin-polarised, light settings): 24 s on 4 vCPUs (AMD EPYC).", "r²SCAN+rVV10 single point, 2 runs (14 atoms, spin-polarised): 12 s (5×5×5 k-mesh, light settings) and 80 s (6×6×6 k-mesh) on 16 vCPUs.", "r²SCAN+rVV10 relaxation (14 atoms, 5×5×5 k-mesh, spin-polarised, 5 steps): 2.3 min on 16 vCPUs (Intel Xeon).", "r²SCAN+rVV10 single point with band energies, 2 runs (14 atoms, 6×6×6 k-mesh, spin-polarised): 18 s (bands at 2 k-points) and 19 s (bands at 29 k-points) on 16 vCPUs (Intel Xeon).", "r²SCAN+rVV10 single point with density of states (14 atoms, 4×4×4 k-mesh, 8×8×8 k-mesh for the density of states, spin-polarised): 22 s on 16 vCPUs (Intel Xeon).", "r²SCAN+rVV10+SOC single point with density of states (14 atoms, 4×4×4 k-mesh, 8×8×8 k-mesh for the density of states): 32 s on 16 vCPUs (AMD EPYC).", "Together these used 2.8 vCPU-hours."]}}